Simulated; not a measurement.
{"formula": "Mn5GeB2", "space_group": "I4/mcm", "property": "surface energy and work function", "of": {"face": "(0 0 1)", "terminations": ["Ge, with 2 Mn at 1.28 Å beneath it as cut", "2 Mn, with MnB2 at 1.41 Å beneath it as cut"]}, "method": {"name": "r²SCAN on a slab", "program": "dft", "known_error": "In our r²SCAN tests on four faces of Fe and Ni, work functions were 0.25 to 1.0 eV too low, and Fe's mean surface energy matched measurement; other magnets' are untested."}, "notes": ["The slab was started in the crystal's magnetic order, and no other was tried at the face.", "The surface stress is rough: in our test on one face of a metal, it went from 0.8 to 1.9 N/m with the mesh and the thickness.", "The moments are sizes, for each element's outermost atoms, however deep those lie. Each is within a sphere whose radius is about 0.4 of its atom's shortest bond, so a change in that bond at the face changes the value by that alone.", "The cut breaks 31.4 Mn–Ge (2.45 to 2.69 Å) and 12.6 Mn–Mn (2.85 Å) bonds per nm², for the two new faces together.", "The slab's two sides differ, so its energy and stress are their means, and any pair of numbers is in the order of the terminations.", "The slab is bare and stoichiometric. A learned potential (PET-OMat) chose its cut and starting positions, from which r²SCAN relaxed it, with its middle held. A reconstruction may have been missed, and no other thickness was tried.", "The remaining notes are on the crystal's structure and ground state.", "r²SCAN can give a metal moments that are too large, or that the real one lacks, and can choose the wrong order."], "structure": {"cell": {"a": 5.645, "c": 10.761}, "sites": [["Mn", "4c", 0, 0, 0], ["Mn", "16l", 0.1706, 0.6706, 0.1314], ["Ge", "4a", 0, 0, 0.25], ["B", "8h", 0.3818, 0.8818, 0]], "relaxed_in": "r²SCAN", "starting_structure": "a calculated one from the Alexandria database", "slab": {"atoms": 32, "thickness_A": 10.8, "surface_cell": {"a": 5.64, "b": 5.64, "gamma": 90.0}}}, "values": {"mean_surface_energy_J_per_m2": 1.67, "work_function_eV": [4.63, 3.49], "mean_tensile_surface_stress_averaged_over_directions_N_per_m": 1.1, "outer_atoms_move_out_from_slab_middle_A": [{"Ge": 0.02}, {"Mn": 0.01}], "moment_within_spheres_of_topmost_atoms_μB": [{"Mn": 2.74}, {"Mn": 3.33}], "their_moment_within_spheres_in_the_crystal_μB": [{"Mn": 2.65}, {"Mn": 2.65}]}, "ground_state": {"method": "r²SCAN", "program": "dft", "energy_above_hull_meV_per_atom": 53, "magnetic_order": "ferromagnetic"}, "notes_on_the_results": {"notes": ["Another cut of this face gives 1.59 J/m²."]}, "run_times": {"this_property": ["The learned potential PET-OMat, first guess at the structure, which DFT may not use (16 atoms): 9 s on 4 vCPUs (AMD EPYC).", "The learned potential PET-OMat, screening and relaxations of candidate slabs, 3 runs (at most 96 atoms): from 56 s (1 face) to 2.1 min (13 faces) on 16 vCPUs (Intel Xeon), summing to 4.1 min.", "r²SCAN relaxation in a fixed cell, 7 runs (spin-polarised, cell with vacuum): from 47 s (32 atoms, 49 k-points, 5 steps) to 20 min (96 atoms, 21 k-points, 7 steps) on 16 vCPUs, summing to 50 min.", "r²SCAN single point, 9 runs (spin-polarised): from 48 s (32 atoms, 100 k-points, cell with vacuum) to 8.1 min (96 atoms, 45 k-points, cell with vacuum) on 16 vCPUs, summing to 35 min.", "r²SCAN single point (16 atoms, 1,300 k-points, spin-polarised): 6 s on one H100 GPU.", "r²SCAN single point, 2 runs (16 atoms, spin-polarised): 87 s (1,377 k-points) and 2.4 min (1,170 k-points) on 16 vCPUs.", "Together these used 25 vCPU-hours and 6 s of an H100.", "These runs were for 7 cuts of its faces together."]}}